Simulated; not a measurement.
{"formula": "KNaNpBr6", "space_group": "P-31c", "property": "refractive index and optical absorption", "method": {"name": "r²SCAN+rVV10 by independent particles, moved to HSE06's gap, without excitons, local fields, phonons or spin–orbit coupling", "program": "dft", "known_error": "We have no test on magnets, and in our tests on 54 other crystals with direct gaps over 1.2 eV, it missed the refractive index measured below the gap by 3% on average."}, "notes": ["In a magnet one shift for all transitions is crude, and those within an ion's own shell, which colour many such crystals, are missing. With Np, spin–orbit coupling could lower the edge by anything from almost nothing to about 1.2 eV, and no value from this spectrum is corrected for that. If p, d or f levels of Np form a band edge, spin–orbit coupling mixes them, which can brighten a weak or forbidden transition, though not one that parity forbids. r²SCAN+rVV10 misplaces the f levels of Np, so the transitions from or to them are unreliable.", "Spin–orbit coupling, which is left out, splits a partly filled f shell, and may change the gap and this spectrum markedly.", "The onsets share the error of HSE06's gap. We have no test on such magnets, and in our tests on four magnetic dioxides of actinides HSE06 missed the measured gap by 0.3 eV on average.", "The remaining notes are on the crystal's structure and ground state.", "A partly filled 5f shell has several states in r²SCAN, and a calculation can end in one that is up to 0.1 eV per atom above the lowest, with another gap and another ranking of the magnetic orders.", "The ground state's moments on neptunium are the spins alone, without the orbital moments that spin–orbit coupling brings. The real moments on neptunium, and their order, may be quite different, or they may vanish.", "r²SCAN puts the filled 5f levels of neptunium too high and the empty ones too low, so the real gap may be much wider than r²SCAN's, as it was by 1.5 to 2 eV in our tests of three dioxides.", "With spin–orbit coupling a gap in r²SCAN+rVV10 is usually too narrow, so it needn't be nearer the real one than the gap without.", "r²SCAN+rVV10 can choose the wrong magnetic order, or give one to a crystal that really has none."], "caution": "The crystal's structure or ground state is in some doubt; see the notes after the results.", "structure": {"cell": {"a": 7.376, "c": 13.512}, "sites": [["K", "2b", 0, 0, 0], ["Na", "2c", "1/3", "2/3", 0.25], ["Np", "2d", "2/3", "1/3", 0.25], ["Br", "12i", 0.0167, 0.3731, 0.6312]], "relaxed_in": "r²SCAN+rVV10", "starting_structure": "a calculated one from the Alexandria database"}, "values": {"refractive_index_at_long_wavelengths": 1.76, "electronic_permittivity": 3.09, "refractive_index_at_589_nm": 1.8, "birefringence_at_long_wavelengths": 0.004, "birefringence_at_589_nm": 0.004, "abbe_number": 22, "onset_of_direct_absorption_at_1_per_μm_eV": 3.18, "onset_above_band_gap_eV": 0.11, "onset_of_direct_absorption_at_10_per_μm_eV": 3.82, "direct_absorption_at_589_nm_per_μm": 0, "efficiency_of_an_ideal_solar_cell_0.5_μm_thick_by_direct_absorption_percent": 1.4}, "ground_state": {"method": "r²SCAN+rVV10", "program": "dft", "energy_above_hull_meV_per_atom": 13, "magnetic_order": "ferromagnetic", "kind_of_order_is_decided_in_this_method": false}, "notes_on_the_results": {"notes": ["Every transition is moved up by 1.41 eV, which makes the least direct gap 3.08 eV, as in HSE06. That is also its band gap.", "The transition across r²SCAN+rVV10's least direct gap, at Γ, is forbidden or nearly so: its Kane energy 2|p|²/m is under 0.01 eV. The first transition at that point whose mean Kane energy is 1 eV or more lies 2.64 eV higher.", "The polarisations' onsets lie close together: their spread, from where one reaches 1 per μm to where all do, is 0.02 eV.", "Up to 10 eV, the mean ε₂, smoothed by 0.1 eV, has 5 peaks, of which the lowest in energy and the most prominent are 1.1 at 3.9 eV, 2.0 at 5.7 eV, 4.2 at 6.1 eV and 3.4 at 7.7 eV.", "Sunlight (AM1.5G) offers 1.5 mA/cm² above the band gap of 3.08 eV, of which a film 500 nm thick on a mirror, with no reflection at its front, absorbs 0.5. With only the radiative loss of a perfect absorber with that gap, a film's efficiency would be 1.4%.", "The remaining notes are on the crystal's structure and ground state.", "The magnetic order is undecided, since the lowest states are too close to rank with confidence. The spins lie 7.4 Å or more apart and hardly couple, so they would be paramagnetic at all but the lowest temperatures.", "The gap depends on the order: in r²SCAN+rVV10 and on the same k-points, another state, with opposed spins and no net moment, has a gap that is 0.10 eV wider."]}, "run_times": {"this_property": ["HSE06 single point with band energies (18 atoms, 12 k-points, bands at 3 k-points, spin-polarised): 4.9 min on 16 vCPUs (Intel Xeon).", "HSE06 single point with band energies (18 atoms, 12 k-points, bands at 3 k-points, spin-polarised): 2.3 min on 32 vCPUs (AMD EPYC).", "PBEsol+U single point, 7 runs (18 atoms, 2×2×2 k-mesh, spin-polarised): 17 s to 4.2 min each on 4 vCPUs, summing to 16 min.", "PBEsol+U search for the lowest filling of the orbitals (18 atoms, 2×2×2 k-mesh, spin-polarised, light settings): 11 min on 4 vCPUs (Intel Xeon).", "r²SCAN+rVV10 single point with independent-particle optics, 2 runs (18 atoms, 75 k-points, spin-polarised): 40 s (1 k-point for the optics, 61 empty bands) and 7.0 min (132 empty bands, k·p interpolation between the k-points) on 16 vCPUs.", "Together these used 6.4 vCPU-hours."]}}